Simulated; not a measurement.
{"formula": "RbClF2", "space_group": "P6_3/mmc", "property": "refractive index and optical absorption", "method": {"name": "r²SCAN by independent particles, moved to HSE06's gap, without excitons, local fields, phonons or spin–orbit coupling", "program": "dft", "known_error": "In our tests on 54 crystals with direct gaps over 1.2 eV, it missed the refractive index measured below the gap by 3% on average, while Abbe numbers were about a quarter too high, and absorption near the edge was often only half the measured."}, "notes": ["The onsets rest on HSE06's gap, which is too narrow in such halides, and leave out excitons, which lower a real edge and so take back part of that error. In our tests on five, that gap lay from 1.5 eV under the measured edge of absorption to 0.3 above it.", "The remaining notes are on the crystal's structure and ground state.", "The gap of a halide in r²SCAN is typically 25 to 35% too narrow, by our tests."], "caution": "Some of these results are doubtful; see the notes after them.", "values": {"refractive_index_at_long_wavelengths": 1.48, "electronic_permittivity": 2.18, "refractive_index_at_589_nm": 1.49, "refractive_index_at_589_nm_by_polarisation": {"across c": 1.36, "along c": 1.73}, "birefringence_at_long_wavelengths": 0.345, "birefringence_at_589_nm": 0.371, "abbe_number": 43, "onset_of_direct_absorption_at_1_per_μm_eV": 6.04, "onset_above_band_gap_eV": 0.73, "onset_of_direct_absorption_at_10_per_μm_eV": 7.23, "direct_absorption_at_589_nm_per_μm": 0, "efficiency_of_an_ideal_solar_cell_0.5_μm_thick_by_direct_absorption_percent": 0.0}, "structure": {"cell": {"a": 4.633, "c": 11.142}, "sites": [["Rb", "2a", 0, 0, 0], ["Cl", "2c", "1/3", "2/3", 0.25], ["F", "4f", "1/3", "2/3", 0.0821]], "relaxed_in": "r²SCAN", "starting_structure": "a calculated one from the Alexandria database"}, "ground_state": {"method": "r²SCAN", "program": "dft", "energy_above_hull_meV_per_atom": 19, "magnetic_order": "none"}, "notes_on_the_results": {"notes": ["Every transition is moved up by 1.41 eV, which makes the least direct gap 5.31 eV, as in HSE06. That is also its band gap.", "The transition across r²SCAN's least direct gap, at Γ, is forbidden or nearly so: its Kane energy 2|p|²/m is under 0.01 eV. The first transition at that point whose mean Kane energy is 1 eV or more lies 1.88 eV higher.", "Direct absorption that is under 1 per μm, but can still matter in a thick piece, begins at the least direct gap of 5.31 eV.", "Some polarisation reaches 1 per μm at 5.92 eV, but from 6.20 to 7.16 eV none does, and only at 7.48 eV do they all. By axis, it is first reached at 7.48 eV across c and 5.92 eV along c. In between, the strongest absorption falls back to 0.00 per μm, at 6.35 eV.", "Up to 12 eV, the mean ε₂, smoothed by 0.1 eV, has peaks of 13 at 7.7 eV, 0.35 at 9.5 eV and 0.84 at 11.4 eV.", "A weaker band lies below the main absorption, and the onset at 1 per μm may be either's.", "The remaining notes are on the crystal's structure and ground state.", "The crystal lies 19 meV per atom above another structure of this formula, one from our own calculations in space group R-3m."]}, "run_times": {"this_property": ["HSE06 single point with band energies (8 atoms, 32 k-points, bands at 2 k-points): 8 s on 16 vCPUs (Intel Xeon).", "r²SCAN single point with independent-particle optics (8 atoms, 108 k-points, 68 bands, k·p interpolation between the k-points): 35 s on 4 vCPUs (Intel Xeon).", "r²SCAN single point with independent-particle optics (8 atoms, 108 k-points, 1 k-point for the optics, 20 empty bands): 9 s on 4 vCPUs (Intel Xeon).", "Together these used 5.1 vCPU-minutes."]}}